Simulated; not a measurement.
{"formula": "Ba2NiF6", "space_group": "Cmce", "property": "Bader charges", "method": {"name": "r²SCAN+U (U = 2.4 eV on Ni), with Bader's analysis of the density", "program": "our DFT code", "known_error": "In our tests on over 100 crystals, our DFT code's and VASP's mean charges of an element differed by 0.01 e in the median, and by about 0.3 e at most, in perchlorates, where our DFT code's match a calculation with all the electrons."}, "notes": ["A Bader charge is not an oxidation state: in a salt it's usually smaller, and in an alloy it also counts how the atoms share the space.", "Our own script averages the atoms' charges, and gives any maximum of the density on a bond between two like atoms of a non-metal or metalloid to those atoms.", "The remaining notes are on the crystal's structure and ground state.", "In our tests on five chlorides and bromides, the gap in r²SCAN with a U was up to 1.5 eV too narrow. We have tested no fluoride, whose gap may be several eV too narrow.", "r²SCAN+U can choose the wrong magnetic order, or give one to a crystal that really has none."], "caution": "The crystal's structure or ground state is in some doubt; see the notes after the results.", "structure": {"cell": {"a": 17.427, "b": 6.036, "c": 6.033}, "sites": [["Ba", "8d", 0.3405, 0, 0], ["Ni", "4a", 0, 0, 0], ["F", "8e", 0.25, 0.2463, 0.25], ["F", "16g", 0.0765, 0.1644, 0.8353]], "relaxed_in": "r²SCAN+U (U = 2.4 eV on Ni)", "starting_structure": "a calculated one from the Open Quantum Materials Database"}, "values": {"mean_charges_e": {"Ba": 1.73, "Ni": 1.48, "F": -0.82}, "mean_basin_volumes_Å3": {"Ba": 23.9, "Ni": 11.9, "F": 16.1}}, "ground_state": {"method": "r²SCAN+U", "program": "our DFT code", "energy_above_hull_meV_per_atom": 113, "magnetic_order": "ferromagnetic", "kind_of_order_is_decided_in_this_method": false}, "notes_on_the_results": {"notes": ["The remaining notes are on the crystal's structure and ground state.", "The crystal lies 113 meV per atom above another structure of this formula, one from our own calculations in space group P-3m1.", "Another structure of this formula, one from the Materials Project in space group I4/mmm, lies 107 meV per atom below the crystal.", "The magnetic order is undecided, since the lowest states are too close to rank with confidence."]}, "run_times": {"this_property": ["Our DFT code, r²SCAN+U single point with Bader charges (18 atoms, 144 k-points, spin-polarised): 23 s on 16 vCPUs (AMD EPYC)."]}}